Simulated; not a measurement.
{"formula": "GaAlTe3", "space_group": "Cc", "property": "surface energy and band edges", "of": {"face": "(0 0 1)", "terminations": ["half a plane of GaAl, with 2 Te at 0.77 Å beneath it as cut", "half a plane of GaAl, with Te at 2.44 Å beneath it as cut"]}, "method": {"name": "r²SCAN+rVV10 on a slab", "program": "dft"}, "notes": ["The cut leaves half of one plane on each side, and a face that ends in a whole plane can have very different values.", "The cut breaks 4.4 Al–Te (2.55 to 2.66 Å) and 4.4 Ga–Te (2.57 to 2.68 Å) bonds per nm², for the two new faces together.", "The slab's two sides differ, so its energy and stress are their means, and any pair of numbers is in the order of the terminations.", "The slab is bare and stoichiometric. A learned potential (PET-OMat) chose its cut.", "The values leave out spin–orbit coupling.", "The remaining notes are on the crystal's structure and ground state.", "Without spin–orbit coupling, a narrow gap in r²SCAN+rVV10 of a compound of Sb, Te, Hg or Tl can be too wide as well as too narrow.", "With spin–orbit coupling a gap in r²SCAN+rVV10 is usually too narrow, so it needn't be nearer the real one than the gap without."], "caution": "Some of these results are doubtful; see the notes after them.", "values": {"mean_surface_energy_J_per_m2": null, "ionisation_energy_eV": null, "electron_affinity_eV": null}, "structure": {"cell": {"a": 7.243, "b": 12.686, "c": 7.218, "beta": 108.55}, "sites": [["Ga", "4a", 0, 0.2505, 0], ["Al", "4a", 0.0284, 0.0866, 0.5042], ["Te", "4a", 0.3623, 0.4225, 0.6183], ["Te", "4a", 0.3894, 0.2375, 0.1119], ["Te", "4a", 0.3994, 0.083, 0.6456]], "relaxed_in": "r²SCAN+rVV10", "starting_structure": "a calculated one, made by putting other elements into a structure from the Materials Project or the Crystallography Open Database and relaxing it with the learned potential PET-OMat", "slab": {"atoms": 60, "thickness_A": 20.5, "surface_cell": {"a": 7.3, "b": 12.58, "gamma": 89.4}}}, "ground_state": {"method": "r²SCAN+rVV10", "program": "dft", "energy_above_hull_meV_per_atom": 2, "magnetic_order": "none"}, "notes_on_the_results": {"notes": ["As cut, the slab has an electric field inside, from a polar cut or from charge that passes between its sides, and it wasn't relaxed. Another termination of this face needn't have one. Such a field tilts a slab's levels, and makes its energy depend on its thickness. So its figures are unreliable, and none is given as a value."], "on_the_method": {"known_error": "None applies, since it gives no value."}}, "run_times": {"this_property": ["The learned potential PET-OMat, first guess at the structure, which DFT may not use (10 atoms): 8 s on 4 vCPUs (Intel Xeon).", "The learned potential PET-OMat, screening and relaxations of candidate slabs, 4 runs (at most 128 atoms): from 76 s (1 face) to 3.8 min (14 faces) on 16 vCPUs, summing to 8.3 min.", "r²SCAN+rVV10 relaxation in a fixed cell (20 atoms, 9 k-points, cell with vacuum, 6 steps): 49 s on 4 vCPUs (AMD EPYC 9R45).", "r²SCAN+rVV10 single point, 2 runs: 10 s (10 atoms, 36 k-points) and 21 s (20 atoms, 9 k-points, cell with vacuum) on 4 vCPUs (AMD EPYC 9R45).", "r²SCAN+rVV10 single point (10 atoms, 704 k-points): 36 s on 16 vCPUs (AMD EPYC).", "r²SCAN+rVV10 relaxation in a fixed cell, 7 runs (cell with vacuum): from 40 s (30 atoms, 9 k-points, 6 steps) to 3.5 min (30 atoms, 25 k-points, 9 steps) on 16 vCPUs (Intel Xeon), summing to 15 min.", "r²SCAN+rVV10 single point, 25 runs: from 12 s (20 atoms, 24 k-points) to 12 min (100 atoms, 24 k-points, cell with vacuum) on 16 vCPUs (Intel Xeon), summing to 59 min.", "r²SCAN+rVV10 single point, 5 runs: from 20 s (10 atoms, 36 k-points) to 56 s (10 atoms, 96 k-points) on 4 vCPUs (Intel Xeon), summing to 2.5 min.", "r²SCAN+rVV10 single point with band energies (30 atoms, 16 k-points, bands at 20 k-points, cell with vacuum): 57 s on 16 vCPUs (Intel Xeon).", "r²SCAN+rVV10 single point with band energies, 2 runs (10 atoms, bands at 1 k-point): 7 s (3×3×3 k-mesh) and 28 s (60 k-points) on 4 vCPUs (Intel Xeon).", "HSE06 single point with band energies (10 atoms, 60 k-points, bands at 4 k-points): 54 s on 16 vCPUs (Intel Xeon).", "HSE06 single point, 3 runs (9 k-points, cell with vacuum): from 1.7 min (20 atoms) to 4.2 min (30 atoms) on 16 vCPUs (Intel Xeon), summing to 8.1 min.", "Together these used 25 vCPU-hours.", "These runs were for 7 cuts of its faces together."]}}